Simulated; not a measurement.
{"formula": "YVPd6", "space_group": "P4/mmm", "property": "magnetic moments under pressure", "method": {"name": "r²SCAN, from cells of slightly less and more volume with the shape and atoms relaxed, at 0 K", "program": "dft", "known_error": "In our tests of r²SCAN on three strongly magnetic metals, the net moment's fall with pressure was within 12% of the measured one in two of them, but three times too small in YFe₂, and in 29 crystals whose d ln m/d ln V was 1 or more, another meta-GGA found no magnetic order in half, and typically differed by a factor of two in the rest."}, "notes": ["The remaining notes are on the crystal's structure and ground state.", "r²SCAN can give a metal moments that are too large, or that the real one lacks, and can choose the wrong order."], "values": {"log_moment_slope_with_log_volume": 1.89, "hydrostatic_bulk_modulus_GPa": 155}, "structure": {"cell": {"a": 3.988, "c": 7.972}, "sites": [["Y", "1a", 0, 0, 0], ["V", "1b", 0, 0, 0.5], ["Pd", "1c", 0.5, 0.5, 0], ["Pd", "1d", 0.5, 0.5, 0.5], ["Pd", "4i", 0, 0.5, 0.2676]], "relaxed_in": "r²SCAN", "starting_structure": "a calculated one from the Alexandria database"}, "ground_state": {"method": "r²SCAN", "program": "dft", "energy_above_hull_meV_per_atom": 13, "magnetic_order": "antiferromagnetic"}, "notes_on_the_results": {"notes": ["With 2% less and more volume (steps of 0.02 in ln V), and the shape and atoms relaxed, in the same magnetic order, the pressure changes by +3.26 and −2.95 GPa, which is a bulk modulus of 155 GPa. Each 1% of volume changes a by 0.34% and c by 0.33%.", "The integral of the spin density's size, which is 0.27 μB per atom, changes by −3.87% when squeezed and by +3.70% when stretched, so d ln m/d ln V is 1.89."]}, "run_times": {"this_property": ["r²SCAN relaxation in a fixed cell, 5 runs (16 atoms, 392 k-points, spin-polarised): from 30 s (1 step) to 61 s (3 steps) on 16 vCPUs (AMD EPYC), summing to 3.7 min."]}}